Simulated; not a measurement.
{"fragment": "H", "formula": "H", "covered_by": "Si*, 9 in the cell, or 7.3 a nm²", "face": "tetragonal MoSi₂(112)", "about": "Part of a network of reactions for the thermal atomic layer deposition of MoSi2 on itself. The slab was cut from the crystal at rev-vdW-DF2's lattice (a = 3.215, c = 7.867 Å), and is 8.3 Å thick, with its lowest 57% of atoms held and Si outermost. In rev-vdW-DF2 it had the lowest surface energy of 19 endings of 9 low-index faces that aren't polar, each in its smallest cell, at chemical potentials midway between those of the film's equilibria with its two neighbouring solids. In rev-vdW-DF2's tests of this slab with Cl, CO and an adatom, a finer k-mesh than the energies' moved an energy of adsorption by up to 0.02 eV (1.8%), a wider cell (where the site was the same) by 0.03 eV (2.3%), and more held layers by 0.09 eV (7.4%), where the percentages are of those energies' mean size. Its outer atoms shift off their symmetric places, in patterns that lie within 0.02 eV a cell of one another. The film is taken to be this form of the crystal, though it may grow in another, or be amorphous.", "method": "Plane-wave PAW DFT in our DFT code. rev-vdW-DF2 made the structures and vibrations, from starts that learned potentials proposed, and r²SCAN+rVV10, optB88-vdW and RPBE are single points on those structures. optB88-vdW is close kin to rev-vdW-DF2, so their agreement shows little. RPBE has no dispersion, so it binds large fragments too weakly, to the slab and to each other. A star marks what is adsorbed. Energies are electronic, with no zero-point energy unless they say so. PET-MAD ran with D3 dispersion. The slab is Mo24Si60, with its lowest 48 atoms held, in a cell of 1.24 nm² by 25 Å, with a dipole correction. Its k-mesh is 2×2 shifted for structures and 3×3 for energies, which are extrapolated from a Gaussian smearing of 0.2 eV. Each energy had a search for lower electronic states. rev-vdW-DF2's also tested for a magnet, and the other methods have spin only where it found one. In a bond or a structure the slab's atoms are marked (s) and the layer's (l), and z is from the slab's highest atom under the layer alone. Atoms count as bonded within 1.22 times the sum of their covalent radii plus 0.1 Å, and hollows of different stacking aren't told apart. Wavenumbers are with the slab held still, so by the reduced mass the stretch of a bond to one of its atoms is too low, by up to about half where that atom is much the lighter. The layer is held still too, so the stretch of a heavy atom's bond to one of its light atoms can be several times too low. The layer serves as the surface. Its atoms stay near their places in the lowest arrangement found in which all touch the slab, and none of the slab's moves by over about 1.8 Å. Each energy is taken against that layer alone. Whatever the equation names is added to the whole layer. Whether such a layer would form, or last at a process's temperature, isn't tested here.", "the_layer_alone_in_rev-vdW-DF2": {"copies_by_their_bonds": {"Si to 1 Mo and 3 Si": 4, "Si to 1 Mo and 1 Si": 2, "Si to 1 Mo and 2 Si": 2, "Si to 2 Mo and 5 Si": 1}, "contacts_of_bonding_length_between_copies": {"Si–Si": 6}, "it_rebuilds_the_face": "It moves atoms of the slab by up to about 1.8 Å."}, "known_errors": ["Against 9 binding energies of H, O and small molecules on Ru, Rh and Ir, derived from measurements, the mean absolute error was 0.33 eV (29% of the mean size) in rev-vdW-DF2, 0.49 (43%) in r²SCAN+rVV10, 0.33 (29%) in optB88-vdW and 0.29 (25%) in RPBE. In rev-vdW-DF2, all of them were too strong. RPBE's error is mostly that of NH₃ and two alkanes, which it binds too weakly or not at all. In rev-vdW-DF2, 7 differences between them of over 0.2 eV (0.61 on average) were 25% off, and 100% had the right sign. So rev-vdW-DF2 missed our pass mark (0.2 eV and 25%, with differences under 50% off and 85% right in sign). Trends between faces are barely tested. No measured case had a halogen, a precursor or a large ligand, or was on Mo or a compound.", "That check is of clean faces. Among spectators only two values were checked, water's binding among O on Ru and CO's barrier to burning among O on Rh (with 0.44 of a layer, against the measured 0.5), and the mean absolute error was 0.18 eV (20% of the mean size) in rev-vdW-DF2, 0.33 (37%) in r²SCAN+rVV10, 0.18 (21%) in optB88-vdW and 0.27 (30%) in RPBE. These are too few for a pass.", "A lower arrangement may exist. A fragment that is no step's reactant has seldom had such a start.", "Of 161 random states and tops on covered faces, a search twice as long from another seed found one lower by over 0.1 eV for 29 (18%), by 1.12 eV at most, and only a higher one for 25. It found one for 1 of the 2 that had none.", "In 14 random cases with no spin in the narrower cells, VASP's r²SCAN+rVV10 gave the saddles' heights over their two ends within 0.008 eV of this program's on average (1.0% of their mean size), and 0.04 eV at worst."], "search": "The learned potential PET-MAD relaxed 32 starts. Another learned potential relaxed the lowest again, with more starts. DFT relaxed 2 of the proposed structures.", "reaction": "0.5 H2(g) → H*", "its_energy_eV": {"covered": {"rev-vdW-DF2": -0.42, "r²SCAN+rVV10": -0.6, "optB88-vdW": -0.41, "RPBE": -0.34, "range": "0.26 eV, 59% of their mean size (0.19 eV without RPBE)", "signs": "agree"}, "clean": {"rev-vdW-DF2": -0.52, "r²SCAN+rVV10": -0.62, "optB88-vdW": -0.54, "RPBE": -0.47}}, "rise_from_the_clean_face_eV": {"rev-vdW-DF2": 0.1, "r²SCAN+rVV10": 0.02, "optB88-vdW": 0.13, "RPBE": 0.13, "range": "0.11 eV, of values near zero (0.11 eV without RPBE)", "signs": "too near zero to tell"}, "in_rev-vdW-DF2": {"bonded": "H to 1 Si", "bonded_on_the_clean_face": "H to 1 Si", "bonds_to_the_slab_Å": {"H1–Si(l)": [1.51]}, "bader_charge_e": -0.63, "work_function_eV": {"the_layer_alone": 4.62, "with_it": 4.55}, "wavenumbers_cm-1": "563 592 2028", "structure_Å": "H1 0.00 0.00 1.90; Si(l) -0.63 -0.16 0.54"}, "notes_on_the_results": {"doubts": ["H* moves an atom of the slab or the layer by 1.0 Å, so it doesn't simply lie on the face as that was cut."]}, "run_times": ["a search for a fragment's layers with the learned potential PET-MAD (113 atoms): 2,237 s on 16 vCPUs (AMD EPYC).", "anneals by molecular dynamics, and relaxations with a learned potential, and not DFT (93 atoms): 83 s on one shared H100.", "relaxations with a learned potential, and not DFT, 2 runs (93 to 94 atoms): 1 to 2 s each on one shared H100.", "rev-vdW-DF2 relaxation of a slab in our DFT code, 7 runs (93 to 94 atoms): 57 to 110 s each on 16 vCPUs (AMD EPYC, Intel Xeon).", "rev-vdW-DF2 single point on a slab in our DFT code, with a search for lower electronic states, 5 runs (93 to 94 atoms): 16 to 354 s each on 16 vCPUs (AMD EPYC, Intel Xeon).", "a search for a fragment's poses with the learned potential PET-MAD (94 atoms): 79 s on 16 vCPUs (Intel Xeon).", "r²SCAN+rVV10 single point on a slab in our DFT code, with a search for lower electronic states, 3 runs (93 to 94 atoms): 89 to 147 s each on 16 vCPUs (AMD EPYC).", "optB88-vdW single point on a slab in our DFT code, with a search for lower electronic states, 3 runs (93 to 94 atoms): 38 to 55 s each on 16 vCPUs (AMD EPYC).", "RPBE single point on a slab in our DFT code, with a search for lower electronic states, 3 runs (93 to 94 atoms): 24 to 26 s each on 16 vCPUs (AMD EPYC).", "rev-vdW-DF2 force constants of an adsorbate by finite differences in our DFT code (94 atoms): 145 s on 16 vCPUs (Intel Xeon)."]}